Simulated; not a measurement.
{"formula": "Ac5NpN6", "space_group": "C2/m", "property": "band gap", "method": {"name": "HSE06, without phonons or spin–orbit coupling", "program": "dft", "known_error": "In our tests HSE06 left no gap in two magnets that are measured to have one of about 1 eV or more."}, "notes": ["The calculation keeps the crystal's symmetry, so it could miss a gap that needs orbitals or charges to order, or atoms to pair.", "The remaining notes are on the crystal's structure and ground state.", "A partly filled 5f shell has several states in r²SCAN, and a calculation can end in one that is up to 0.1 eV per atom above the lowest, with another gap and another ranking of the magnetic orders. In our tests, r²SCAN's volumes for metals with moments on uranium, plutonium or americium ran from 6% too small to 15% too large.", "The ground state's moments on neptunium are the spins alone, without the orbital moments that spin–orbit coupling brings. The real moments on neptunium, and their order, may be quite different, and in many such metals they vanish.", "DFT can miss strong correlation in the 5f bands of neptunium, so the real states at the Fermi level may be quite different.", "r²SCAN can give a metal moments that are too large, or that the real one lacks, and can choose the wrong order."], "caution": "Some of these results are doubtful; see the notes after them.", "values": {"band_gap_eV": 0.0}, "structure": {"cell": {"a": 6.612, "b": 11.479, "c": 6.585, "beta": 109.26}, "sites": [["Ac", "2a", 0, 0, 0], ["Ac", "4g", 0, 0.3392, 0], ["Ac", "4h", 0, 0.1663, 0.5], ["Np", "2d", 0, 0.5, 0.5], ["N", "4i", 0.2726, 0, 0.748], ["N", "8j", 0.2124, 0.3591, 0.713]], "relaxed_in": "r²SCAN", "starting_structure": "a guess, made by putting other elements into another crystal's structure, and relaxing or resizing it with learned potentials"}, "ground_state": {"method": "r²SCAN", "program": "dft", "energy_above_hull_meV_per_atom": 14, "band_gap_eV": 0.0, "band_gap_with_spin_orbit_eV": 0.0, "magnetic_order": "ferromagnetic", "kind_of_order_is_decided_in_this_method": false}, "notes_on_the_results": {"notes": ["Neither spin has a gap at the Fermi level in HSE06.", "HSE06's state is the lower of two that were found with the d or f orbitals filled differently, by 8 meV per atom.", "The remaining notes are on the crystal's structure and ground state.", "The magnetic order is undecided, since the lowest states are too close to rank with confidence."]}, "run_times": {"this_property": ["HSE06 single point with band energies, 4 runs (12 atoms, 4×4×4 k-mesh, bands at 5 k-points, spin-polarised): 19 to 27 min each on 32 vCPUs (Intel Xeon), summing to 93 min.", "PBEsol+U single point, 4 runs (12 atoms, 18 k-points, spin-polarised): 27 s to 2.0 min each on 4 vCPUs (Intel Xeon), summing to 3.9 min.", "PBEsol+U search for the lowest filling of the orbitals (12 atoms, 18 k-points, spin-polarised, light settings): 3.2 min on 4 vCPUs (Intel Xeon).", "Together these used 50 vCPU-hours."]}}